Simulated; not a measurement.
{"formula": "MgPbAt4", "space_group": "C2/m", "property": "refractive index and optical absorption", "method": {"name": "r²SCAN+rVV10 by independent particles, moved to HSE06's gap, without excitons, local fields, phonons or spin–orbit coupling", "program": "dft", "known_error": "In our tests on 54 crystals with direct gaps over 1.2 eV, it missed the refractive index measured below the gap by 3% on average, while Abbe numbers were about a quarter too high, and absorption near the edge was often only half the measured."}, "notes": ["Local fields would lower the index and the absorption most for light polarised perpendicular to its layers. In our tests on four layered semiconductors, that index less the one within the layers was 0.2 to 0.6 too high, so a large birefringence may be half the real one, and a small one many times too small or of the wrong sign. If p, d or f levels of Pb and At form a band edge, spin–orbit coupling mixes them, which can shrink the spread between polarisations.", "The onsets share the error of HSE06's gap. In our tests on ten halides of Tl or Pb, HSE06 without spin–orbit coupling missed the measured gap by 0.3 eV on average, either way.", "In our tests on five halides of Tl or Pb, HSE06's gap with the coupling was 0.4 to 1.0 eV narrower than the measured one.", "Coordinates of k are in the reciprocal axes of the conventional cell.", "The remaining notes are on the crystal's structure and ground state.", "Nearly all the compounds of At from which the hull is built are copies of like elements' compounds, so a missing competing phase is likelier than usual.", "Spin–orbit coupling, left out unless a result names it, is strong in At. In our r²SCAN tests it raised four astatides' formation energies by 0.2 eV per At atom, lowered KAtF₄'s by as much, and narrowed the astatides' gaps by up to 0.9 eV.", "The gap in r²SCAN+rVV10 is typically 20 to 30% too narrow, by our tests.", "With spin–orbit coupling a gap in r²SCAN+rVV10 is usually too narrow, so it needn't be nearer the real one than the gap without."], "caution": "Some of these results are doubtful; see the notes after them.", "values": {"refractive_index_at_long_wavelengths": 2.51, "electronic_permittivity": 6.3, "refractive_index_at_589_nm": 2.75, "refractive_index_at_589_nm_by_polarisation": {"at 15° from a": 2.65, "along b": 2.74, "at 13° from c": 2.84}, "birefringence_at_long_wavelengths": 0.126, "birefringence_at_589_nm": 0.183, "abbe_number": 7.7, "onset_of_direct_absorption_at_1_per_μm_eV": 2.91, "onset_above_band_gap_eV": 0.34, "onset_of_direct_absorption_at_10_per_μm_eV": 3.3, "direct_absorption_at_589_nm_per_μm": 0, "efficiency_of_an_ideal_solar_cell_0.5_μm_thick_by_direct_absorption_percent": 4.9}, "structure": {"cell": {"a": 16.154, "b": 4.423, "c": 7.87, "beta": 118.01}, "sites": [["Pb", "2a", 0, 0, 0], ["Mg", "2d", 0, 0.5, 0.5], ["At", "4i", 0.1257, 0, 0.7707], ["At", "4i", 0.369, 0, 0.6783]], "relaxed_in": "r²SCAN+rVV10", "starting_structure": "a guess, made by putting other elements into a structure that a learned potential had relaxed, and scaling its cell"}, "ground_state": {"method": "r²SCAN+rVV10", "program": "dft", "energy_above_hull_meV_per_atom": 18, "magnetic_order": "none"}, "notes_on_the_results": {"notes": ["Every transition is moved up by 0.26 eV, which makes the least direct gap 2.82 eV, as in HSE06. The band gap in HSE06 is 2.56 eV, and without phonons nothing is absorbed between the two.", "The transition across r²SCAN+rVV10's least direct gap, at the zone-boundary point k = (0, 0, 0.5), is allowed: its Kane energy 2|p|²/m is 2.55 eV, as a mean over polarisations.", "Some polarisation reaches 1 per μm at 2.85 eV, and at 3.16 eV all of them do, a spread of 0.31 eV. The first polarisation lies nearly perpendicular to the ab plane and the last at 13° from a, 72° apart.", "Up to 10 eV, the mean ε₂, smoothed by 0.1 eV, has peaks of 13 at 4.2 eV and 6.1 at 7.8 eV.", "Sunlight (AM1.5G) offers 5.5 mA/cm² above the band gap of 2.56 eV, of which a film 500 nm thick on a mirror, with no reflection at its front, absorbs 2.4 by direct transitions. With only the radiative loss of a perfect absorber with that gap, a film's efficiency would be 4.9%.", "Spin–orbit coupling, which is left out, narrows the least direct gap by 1.11 eV, and may move the onsets by as much. The absorption at 589 nm could then be much stronger. The Abbe number would be lower, with the edge so near to blue light. A solar cell's efficiency could be far from this one."]}, "run_times": {"this_property": ["HSE06 single point with band energies (6 atoms, 45 k-points, bands at 7 k-points): 39 s on 16 vCPUs (Intel Xeon).", "r²SCAN+rVV10 single point with independent-particle optics, 2 runs (6 atoms, 64 k-points): 49 s (1 k-point for the optics, 17 empty bands) and 8.7 min (42 empty bands, k·p interpolation between the k-points) on 4 vCPUs (Intel Xeon).", "Together these used 48 vCPU-minutes."]}}